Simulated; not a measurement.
{"formula": "BaY6Si3B6O24F2", "space_group": "P3m1", "property": "elastic stiffness", "method": {"name": "r²SCAN, from the stresses under strains of about 1% with the atoms relaxed, at 0 K", "program": "dft", "known_error": "In our tests of r²SCAN on semiconductors and insulators without moments, the bulk modulus was typically 6% from the measured one (167 crystals), and the shear modulus 4%, mostly too high (57)."}, "notes": ["The constants are the independent ones, in Voigt's notation, with x along a and y in the plane of a and b.", "The first three moduli are a polycrystal's, as Hill's means of Reuss's and Voigt's bounds, and they give the sound speeds and the Debye temperature. The hydrostatic bulk modulus is a single crystal's, in the limit of zero pressure. The minimum conductivity is Cahill's estimate of what vibrations alone would carry in the same solid fully disordered, at high temperature, and isn't the crystal's.", "An elastically stable crystal can still have unstable vibrations.", "The remaining notes are on the crystal's structure and ground state.", "The gap in r²SCAN is typically 20 to 30% too narrow, by our tests."], "values": {"bulk_modulus_GPa": 149, "shear_modulus_GPa": 72.2, "young_modulus_GPa": 187, "poisson_ratio": 0.29, "elastically_stable": true, "elastic_constants_GPa": {"C11": 301, "C12": 107, "C13": 84.3, "C33": 215, "C44": 51.0, "C14": -7.3}, "density_g_per_cm3": 4.48, "hydrostatic_bulk_modulus_GPa": 147, "bulk_modulus_bounds_GPa": [147, 152], "shear_modulus_bounds_GPa": [68.6, 75.9], "universal_anisotropy_index": 0.56, "bulk_over_shear_modulus": 2.07, "young_moduli_along_x_y_z_GPa": [246, 246, 181], "linear_compressibilities_along_x_y_z_per_TPa": [1.78, 1.78, 3.25], "longitudinal_sound_speed_km_per_s": 7.4, "transverse_sound_speed_km_per_s": 4.01, "mean_sound_speed_km_per_s": 4.48, "debye_temperature_K": 600, "minimum_lattice_thermal_conductivity_W_per_m_K": 1.7}, "structure": {"cell": {"a": 10.644, "c": 4.687}, "sites": [["Ba", "1a", 0, 0, -0.0074], ["Y", "3d", 0.2151, 0.7849, 0.0511], ["Y", "3d", 0.7842, 0.2158, 0.0038], ["Si", "3d", 0.4927, 0.5073, 0.6022], ["B", "6e", 0.2505, 0.0002, 0.5223], ["O", "3d", 0.1105, 0.8895, 0.4007], ["O", "3d", 0.4262, 0.5738, 0.8221], ["O", "3d", 0.5694, 0.4306, 0.7713], ["O", "3d", 0.856, 0.144, 0.4076], ["O", "6e", 0.002, 0.263, 0.8243], ["O", "6e", 0.0261, 0.3922, 0.3806], ["F", "1b", "1/3", "2/3", 0.2585], ["F", "1c", "2/3", "1/3", 0.2064]], "relaxed_in": "r²SCAN", "starting_structure": "a calculated one from the Materials Project"}, "ground_state": {"method": "r²SCAN", "program": "dft", "energy_above_hull_meV_per_atom": 0, "magnetic_order": "none"}, "run_times": {"this_property": ["r²SCAN relaxation in a fixed cell for the elastic constants, 3 runs (42 atoms, 45 k-points): from 48 s (5 steps) to 52 s (6 steps) on 16 vCPUs (AMD EPYC), summing to 2.5 min.", "r²SCAN relaxation in a fixed cell for the elastic constants (42 atoms, 45 k-points, 7 steps): 6 s on one H100 GPU.", "r²SCAN relaxation in a fixed cell for the elastic constants (42 atoms, 45 k-points, 4 steps): 52 s on 4 vCPUs (AMD EPYC 9R45).", "Together these used 44 vCPU-minutes and 6 s of an H100."]}}